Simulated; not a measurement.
{"formula": "Ta2CrB2", "space_group": "P4/mbm", "property": "Bader charges", "method": {"name": "r²SCAN, with Bader's analysis of the density", "program": "our DFT code", "known_error": "In our tests on over 100 crystals, our DFT code's and VASP's mean charges of an element differed by 0.01 e in the median, and by about 0.3 e at most, in perchlorates, where our DFT code's match a calculation with all the electrons."}, "notes": ["A Bader charge is not an oxidation state: in a salt it's usually smaller, and in an alloy it also counts how the atoms share the space.", "Our own script averages the atoms' charges, and gives any maximum of the density on a bond between two like atoms of a non-metal or metalloid to those atoms.", "Electrons between the atoms, as in an electride, count as an atom's unless the density has a maximum there.", "The values leave out spin–orbit coupling."], "values": {"mean_charges_e": {"Ta": 1.27, "Cr": 0.24, "B": -1.39}, "mean_basin_volumes_Å3": {"Ta": 12.4, "Cr": 11.1, "B": 10.2}}, "structure": {"cell": {"a": 5.916, "c": 3.223}, "sites": [["Ta", "4g", 0.1808, 0.6808, 0], ["Cr", "2b", 0, 0, 0.5], ["B", "4h", 0.3889, 0.8889, 0.5]], "relaxed_in": "r²SCAN", "starting_structure": "a calculated one from the Materials Project"}, "ground_state": {"method": "r²SCAN", "program": "our DFT code", "energy_above_hull_meV_per_atom": 0, "magnetic_order": "none"}, "run_times": {"this_property": ["Our DFT code, r²SCAN single point with Bader charges (10 atoms, 784 k-points): 19 s on 4 vCPUs (AMD EPYC)."]}}